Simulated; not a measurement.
{"formula": "LiZn(CO3)(OH)", "space_group": "Pmn2_1", "property": "surface energy and band edges", "of": {"face": "(0 1 0)", "termination": "O, with Zn at 0.24 Å beneath it as cut"}, "method": {"name": "r²SCAN on a slab, with HSE06 for the band edges that are marked so", "program": "dft", "known_error": "In our tests on ten faces, ionisation energies were on average 0.4 eV off in HSE06 and 0.8 in r²SCAN, and up to 1.1 and 1.7 too low (MgO), and seven faces' affinities 0.3 and 0.4 eV off on average, and up to 0.9 and 1.2; the surface energy is untested."}, "notes": ["The band edges are the crystal's own, and leave out the face's states in the gap.", "The cut breaks 6.3 Li–O (1.97 Å) and 6.3 Zn–O (2.01 Å) bonds per nm², for the two new faces together.", "The slab is bare and stoichiometric. A learned potential (PET-OMat) chose its cut and starting positions, from which r²SCAN relaxed it, with its middle held. A reconstruction may have been missed.", "The remaining notes are on the crystal's structure and ground state.", "The gap in r²SCAN is typically 20 to 30% too narrow, by our tests."], "structure": {"cell": {"a": 3.305, "b": 5.292, "c": 9.531}, "sites": [["Li", "2a", 0, 0.1668, 0], ["Zn", "2a", 0, 0.4295, 0.338], ["H", "2a", 0, 0.6283, 0.029], ["C", "2a", 0, 0.9413, 0.2715], ["O", "2a", 0, 0.1485, 0.1996], ["O", "2a", 0, 0.5258, 0.9436], ["O", "2a", 0, 0.728, 0.2079], ["O", "2a", 0, 0.9549, 0.4061]], "relaxed_in": "r²SCAN", "starting_structure": "a calculated one from the Open Quantum Materials Database", "slab": {"atoms": 48, "thickness_A": 15.9, "surface_cell": {"a": 3.31, "b": 9.53, "gamma": 90.0}}}, "values": {"surface_energy_J_per_m2": 0.7, "ionisation_energy_eV": 7.14, "electron_affinity_eV": 2.63, "ionisation_energy_hse06_eV": 8.1, "electron_affinity_hse06_eV": 2.17, "gap_at_face_eV": 3.7, "filled_surface_states_above_valence_top_eV": 0.81, "tensile_surface_stress_averaged_over_directions_N_per_m": 0.0, "outer_atoms_move_out_from_slab_middle_A": {"O": -0.01}}, "ground_state": {"method": "r²SCAN", "program": "dft", "energy_above_hull_meV_per_atom": 0, "magnetic_order": "none"}, "run_times": {"this_property": ["The learned potential PET-OMat, first guess at the structure, which DFT may not use (16 atoms): 8 s on 4 vCPUs (AMD EPYC).", "The learned potential PET-OMat, screening and relaxations of candidate slabs, 4 runs (at most 128 atoms): from 2.2 min (1 face) to 13 min (13 faces) on 16 vCPUs, summing to 23 min.", "r²SCAN relaxation in a fixed cell, 4 runs (cell with vacuum): from 15 s (32 atoms, 10 k-points, 6 steps) to 46 s (96 atoms, 8 k-points, 8 steps) on 16 vCPUs (AMD EPYC), summing to 1.8 min.", "r²SCAN single point, 10 runs: from 12 s (64 atoms, 6 k-points, cell with vacuum) to 2.6 min (96 atoms, 81 k-points, cell with vacuum) on 16 vCPUs (AMD EPYC), summing to 8.3 min.", "r²SCAN single point, 6 runs: from 10 s (16 atoms, 105 k-points) to 27 s (32 atoms, 21 k-points, cell with vacuum) on 4 vCPUs (AMD EPYC), summing to 1.8 min.", "r²SCAN single point with band energies, 2 runs (cell with vacuum): 27 s (48 atoms, 21 k-points, bands at 23 k-points) and 63 s (96 atoms, 12 k-points, bands at 18 k-points) on 16 vCPUs (AMD EPYC).", "r²SCAN single point with band energies, 2 runs (16 atoms, bands at 1 k-point): 8 s (30 k-points) and 11 s (48 k-points) on 4 vCPUs (AMD EPYC).", "HSE06 single point with band energies (16 atoms, 30 k-points, bands at 3 k-points): 11 s on 16 vCPUs (AMD EPYC).", "HSE06 single point, 2 runs (cell with vacuum): 36 s (32 atoms, 8 k-points) and 71 s (64 atoms, 6 k-points) on 16 vCPUs (AMD EPYC).", "Together these used 9.9 vCPU-hours.", "These runs were for 4 cuts of its faces together."]}}